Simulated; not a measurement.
{"formula": "Sc5SiTe4", "space_group": "I4/m", "property": "phonon-limited electrical resistivity", "method": {"name": "An attempt at harmonic phonons and their coupling to each spin's electrons by linear response in PBEsol, without spin–orbit coupling", "program": "dft", "known_error": "It leaves out magnons and disorder of the spins, and in our tests it gave 0.24 to 0.79 times the measured resistivities of seven magnets that are ordered at 300 K, and Fe's current a polarisation of 21%, against 77% measured in a film (arXiv:2412.20531)."}, "notes": ["It's in PBEsol since we don't run r²SCAN's linear response on magnets."], "caution": "The crystal's structure or ground state is in some doubt; see the notes after the results.", "structure": {"cell": {"a": 9.244, "c": 5.775}, "sites": [["Sc", "2a", 0, 0, 0], ["Sc", "8h", 0.2337, 0.408, 0], ["Si", "2b", 0, 0, 0.5], ["Te", "8h", 0.0932, 0.6948, 0]], "relaxed_in": "r²SCAN", "starting_structure": "a calculated one from the Alexandria database"}, "values": {"resistivity_300K_microohm_cm": null}, "ground_state": {"method": "r²SCAN", "program": "dft", "energy_above_hull_meV_per_atom": 23, "magnetic_order": "ferromagnetic", "kind_of_order_is_decided_in_this_method": false}, "notes_on_the_results": {"notes": ["No value is given. PBEsol loses its moments, so the response would be of another state than the ground state's. Either state may be the real one.", "The remaining notes are on the crystal's structure and ground state.", "The magnetic order is undecided, since the lowest states are too close to rank with confidence. DFT often gives a metal weak moments that the real one lacks, so this one's may not be real."]}, "run_times": {"this_property": ["PBEsol single point, 2 runs (10 atoms): 9 s (45 k-points, spin-polarised) and 18 s (384 k-points) on 4 vCPUs (Intel Xeon).", "PBEsol single point (10 atoms, 384 k-points, spin-polarised): 8 s on 16 vCPUs (AMD EPYC).", "PBEsol relaxation (10 atoms, 160 k-points, 6 steps): 19 s on 4 vCPUs (Intel Xeon).", "Together these used 5.2 vCPU-minutes."]}}